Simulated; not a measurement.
{"formula": "Sc3Fe8Zn", "space_group": "R3m", "property": "relaxed structure and formation energy", "method": {"name": "r²SCAN", "program": "dft", "known_error": "On magnetic metals in our tests, it missed measured formation enthalpies by 0.08 eV per atom and volumes by 2% on average. Its competing phases and elements may have used any of our builds. Put on one zero, their energies agreed within 0.13 meV per atom in nine of ten, but about one magnetic run in fifty ended in another state."}, "notes": ["A learned potential took the relaxation's first steps, and DFT finished it. No distortion of lower symmetry was looked for, except any that an order of spins or orbitals brings, so the crystal may be unstable against one.", "The hull is built from a list of measured and predicted phases of these elements, in the same method. Most of those were relaxed by a learned potential and then loosely by DFT, which in a few left the potential's cell as it was.", "In our tests the cohesive energies of 22 transition metals missed by 0.4 eV per atom on average, and a compound carries its elements' errors in proportion.", "The states at the Fermi level are averaged over about 0.1 eV.", "A label such as Sc1 counts that element's sites, in the structure's order.", "The formation energy is relative to hcp Sc (ferromagnetic in r²SCAN, unlike the real metal; the moments lower that metal by about 40 meV per Sc atom), ferromagnetic bcc Fe and hcp Zn.", "Our list of phases has no other structure of this formula, so none was compared.", "r²SCAN puts the magnetic metals Cr, Fe and Co too low in energy beside many of their compounds, so one that has been made can seem unstable, most of all where that element is among its competing phases. In our tests, the formation energies of CoSb, Co₂P, Zr₂Co, HfCo₂, FeGe, FeSi and Cr₃Si lay about 0.1 to 0.2 eV per atom above measured ones, but those of Pt's alloys with Cr or Fe (CrPt₃, FePt, FePt₃ and Fe₃Pt) lay about as far below.", "r²SCAN can give a metal moments that are too large, or that the real one lacks, and can choose the wrong order."], "values": {"formation_energy_eV_per_atom": -0.098, "energy_above_hull_meV_per_atom": 58, "cohesive_energy_eV_per_atom": 4.34, "band_gap_eV": 0.0, "states_at_fermi_level_per_eV_per_atom": 0.51, "unenhanced_sommerfeld_coefficient_mJ_per_K2_per_mol_of_atoms": 1.2, "density_g_per_cm3": 6.3, "volume_Å3_per_atom": 14.22, "magnetic_order": "ferrimagnetic", "kind_of_order_is_decided_in_this_method": true, "net_moment_μB_per_formula_unit": 16.09, "dimensions_of_bonding": 3, "is_polar": true, "nearest_neighbours_Å": {"Fe–Fe": 2.44, "Sc–Fe": 2.83, "Fe–Zn": 2.86}, "neighbours": {"Sc1": "12 Fe (3 at 2.83, 3 at 2.89 and 6 at 2.92 Å), 3 Zn at 3.00 Å and 1 Sc at 3.07 Å", "Sc2": "12 Fe (9 at 2.90 and 3 at 2.92 Å) and 4 Sc (3 at 3.05 and 1 at 3.07 Å)", "Sc3": "12 Fe (6 at 2.87, 3 at 2.91 and 3 at 2.97 Å), 1 Zn at 2.97 Å and 3 Sc at 3.05 Å", "Fe1": "6 Fe (3 at 2.44 and 3 at 2.47 Å), 3 Sc at 2.89 Å and 3 Zn at 2.90 Å [icosahedron]", "Fe2": "6 Fe (3 at 2.48 and 3 at 2.49 Å) and 6 Sc (3 at 2.90 and 3 at 2.91 Å) [icosahedron]", "Fe3": "6 Fe (1 at 2.44, 2 at 2.46 and 3 at 2.48 Å), 1 Zn at 2.86 Å and 5 Sc (2 at 2.90, 2 at 2.92 and 1 at 2.97 Å) [icosahedron]", "Fe4": "6 Fe (3 at 2.47, 2 at 2.48 and 1 at 2.49 Å), 4 Sc (1 at 2.83, 2 at 2.87 and 1 at 2.92 Å) and 2 Zn at 2.90 Å [icosahedron]", "Zn": "12 Fe (3 at 2.86 and 9 at 2.90 Å) and 4 Sc (1 at 2.97 and 3 at 3.00 Å)"}, "lowest_mixture_of_other_formulas": [{"formula": "Sc6Fe23", "space_group": "Fm-3m", "share_of_atoms": 0.659, "formation_energy_eV_per_atom": -0.105, "structure_is_by_analogy": true}, {"formula": "ScFe2", "space_group": "Fd-3m", "share_of_atoms": 0.216, "formation_energy_eV_per_atom": -0.164, "structure_is_from": "the Materials Project"}, {"formula": "ScZn2", "space_group": "P6/mmm", "share_of_atoms": 0.125, "formation_energy_eV_per_atom": -0.407, "structure_is_by_analogy": true}], "energy_above_that_mixture_meV_per_atom": 58}, "structure": {"cell": {"a": 4.944, "c": 24.176}, "sites": [["Sc", "3a", 0, 0, 0], ["Sc", "3a", 0, 0, 0.1268], ["Sc", "3a", 0, 0, 0.505], ["Fe", "3a", 0, 0, 0.3152], ["Fe", "3a", 0, 0, 0.8144], ["Fe", "9b", 0.166, 0.834, 0.3973], ["Fe", "9b", 0.1663, 0.8337, 0.8987], ["Zn", "3a", 0, 0, 0.628]], "relaxed_in": "r²SCAN", "before_relaxation": {"source": "a calculated one from the Alexandria database", "space_group": "R3m", "cell": {"a": 4.877, "c": 23.887}, "sites": [["Sc", "3a", 0, 0, 0], ["Sc", "3a", 0, 0, 0.1273], ["Sc", "3a", 0, 0, 0.5061], ["Fe", "3a", 0, 0, 0.3153], ["Fe", "3a", 0, 0, 0.8147], ["Fe", "9b", 0.1674, 0.8326, 0.3975], ["Fe", "9b", 0.167, 0.833, 0.8993], ["Zn", "3a", 0, 0, 0.6284]]}}, "run_times": {"relaxation_and_ground_state": ["The learned potential PET-OMat, first guess at the structure, which DFT may not use (12 atoms): 7 s on 4 vCPUs (AMD EPYC).", "r²SCAN single point, 2 runs (12 atoms, spin-polarised): 41 s (64 k-points) and 86 s (256 k-points, light settings) on 4 vCPUs.", "r²SCAN relaxation, 5 runs (spin-polarised): from 24 s (12 atoms, 256 k-points, 5 steps) to 57 s (12 atoms, 256 k-points, 6 steps) on 16 vCPUs (AMD EPYC), summing to 2.8 min.", "r²SCAN single point, 9 runs (12 atoms, 256 k-points, light settings): from 16 s to 69 s (spin-polarised) on 4 vCPUs, summing to 5.6 min.", "r²SCAN single point, 14 runs (spin-polarised): from 15 s to 53 s (both of those: 24 atoms, 128 k-points, light settings) on 16 vCPUs, summing to 6.3 min.", "r²SCAN single point with band energies (12 atoms, 512 k-points, bands at 150 k-points, spin-polarised): 36 s on 16 vCPUs (AMD EPYC).", "Together these used 3.1 vCPU-hours."]}}